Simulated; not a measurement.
{"formula": "RbPuO3", "space_group": "Pm-3m", "property": "band gap", "method": {"name": "HSE06, without phonons or spin–orbit coupling", "program": "dft", "known_error": "We have no test on such magnets, and in our tests on four magnetic dioxides of actinides HSE06 missed the measured gap by 0.3 eV on average."}, "notes": ["Whether the gap is direct is judged in the zone of the magnetic cell, which is twice as large as the crystal's primitive cell and folds its bands.", "HSE06 with spin–orbit coupling isn't set up here for magnets.", "Spin–orbit coupling, which is left out, splits a partly filled f shell, and may change this gap markedly.", "The remaining notes are on the crystal's structure and ground state.", "A partly filled 5f shell has several states in r²SCAN, and a calculation can end in one that is up to 0.1 eV per atom above the lowest, with another gap and another ranking of the magnetic orders.", "r²SCAN puts the filled 5f levels of plutonium too high and the empty ones too low, so the real gap may be much wider than r²SCAN's, as it was by 1.5 to 2 eV in our tests of three dioxides.", "r²SCAN can choose the wrong magnetic order, or give one to a crystal that really has none."], "caution": "Some of these results are doubtful; see the notes after them.", "structure": {"cell": {"a": 4.288}, "sites": [["Rb", "1a", 0, 0, 0], ["Pu", "1b", 0.5, 0.5, 0.5], ["O", "3c", 0, 0.5, 0.5]], "relaxed_in": "r²SCAN", "starting_structure": "a calculated one from the Materials Project"}, "values": {"band_gap_eV": 2.57, "gap_type": "direct", "least_direct_gap_eV": 2.57, "band_gap_with_spin_orbit_eV": null}, "ground_state": {"method": "r²SCAN", "program": "dft", "energy_above_hull_meV_per_atom": 41, "band_gap_eV": 1.1, "magnetic_order": "antiferromagnetic"}, "notes_on_the_results": {"notes": ["HSE06's state is the lower of two that were found with the d or f orbitals filled differently, by 182 meV per atom.", "The remaining notes are on the crystal's structure and ground state.", "The ground state's moments on plutonium are the spins alone, without the orbital moments that spin–orbit coupling brings. The real moments on plutonium, and their order, may be quite different, or they may vanish."]}, "run_times": {"this_property": ["HSE06 single point, 2 runs (10 atoms, 4×4×4 k-mesh, spin-polarised): 23 s to 7.5 min each on 16 vCPUs.", "PBEsol+U single point, 5 runs (10 atoms, 16 k-points, spin-polarised): 5 to 19 s each on 4 vCPUs (Intel Xeon), summing to 58 s.", "PBEsol+U search for the lowest filling of the orbitals (10 atoms, 16 k-points, spin-polarised, light settings): 81 s on 4 vCPUs (Intel Xeon).", "Together these used 2.3 vCPU-hours."]}}